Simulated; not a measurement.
{"formula": "Y6SiTe3Se2", "space_group": "C2/m", "property": "relaxed structure and formation energy", "method": {"name": "r²SCAN+rVV10", "program": "dft"}, "notes": ["A learned potential took the relaxation's first steps, and DFT finished it. No distortion of lower symmetry was looked for, except any that an order of spins or orbitals brings, so the crystal may be unstable against one.", "The values with spin–orbit coupling rest on a further run, with no atom moved. All the others leave it out.", "The hull is built from a list of measured and predicted phases of these elements, in the same method. Most of those were relaxed by a learned potential and then loosely by DFT, which in a few left the potential's cell as it was.", "In our tests the cohesive energies of 22 transition metals missed by 0.4 eV per atom on average, and a compound carries its elements' errors in proportion.", "The states at the Fermi level are averaged over about 0.1 eV.", "A label such as Y1 counts that element's sites, in the structure's order.", "The formation energy is relative to hcp Y (ferromagnetic in r²SCAN+rVV10, unlike the real metal; the moments lower that metal by about 40 meV per Y atom), diamond Si, trigonal Te and trigonal Se.", "Our list of phases has no other structure of this formula, so none was compared."], "values": {"formation_energy_eV_per_atom": -1.703, "energy_above_hull_meV_per_atom": 0, "cohesive_energy_eV_per_atom": 5.35, "band_gap_eV": 0.0, "states_at_fermi_level_per_eV_per_atom": 0.39, "unenhanced_sommerfeld_coefficient_mJ_per_K2_per_mol_of_atoms": 0.91, "density_g_per_cm3": 5.74, "volume_Å3_per_atom": 26.58, "magnetic_order": "none", "formation_energy_with_spin_orbit_eV_per_atom": -1.698, "band_gap_with_spin_orbit_eV": 0.0, "states_at_fermi_level_with_spin_orbit_per_eV_per_atom": 0.39, "dimensions_of_bonding": 3, "is_polar": false, "nearest_neighbours_Å": {"Y–Si": 2.78, "Y–Se": 2.89, "Y–Te": 3.09}, "neighbours": {"Y1": "1 Si at 2.79 Å, 2 Se at 2.90 Å and 3 Te (2 at 3.12 and 1 at 3.19 Å)", "Y2": "1 Si at 2.78 Å, 2 Se at 2.89 and 2.90 Å and 3 Te (1 at 3.09, 1 at 3.10 and 1 at 3.17 Å)", "Si": "6 Y (4 at 2.78 and 2 at 2.79 Å) [octahedron]", "Te1": "6 Y (4 at 3.10 and 2 at 3.19 Å)", "Te2": "6 Y (2 at 3.09, 2 at 3.12 and 2 at 3.17 Å)", "Se": "6 Y (2 at 2.89 and 4 at 2.90 Å)"}, "shortest_distances_of_other_pairs_Å": {"Y–Y": 3.84}, "lowest_mixture_of_other_formulas": [{"formula": "Y2TeSe", "space_group": "P6_3/mmc", "share_of_atoms": 0.429, "formation_energy_eV_per_atom": -1.85, "structure_is_by_analogy": true}, {"formula": "Y3SiTe2", "space_group": "Fddd", "share_of_atoms": 0.429, "formation_energy_eV_per_atom": -1.46, "structure_is_by_analogy": true}, {"formula": "Y6SiSe5", "space_group": "C2/m", "share_of_atoms": 0.143, "formation_energy_eV_per_atom": -1.935, "structure_is_from": "Alexandria"}], "energy_above_that_mixture_meV_per_atom": -8}, "structure": {"cell": {"a": 7.239, "b": 12.525, "c": 7.434, "beta": 108.84}, "sites": [["Y", "4i", 0.2477, 0, 0.7807], ["Y", "8j", 0.2326, 0.1607, 0.2169], ["Si", "2a", 0, 0, 0], ["Te", "2d", 0, 0.5, 0.5], ["Te", "4h", 0, 0.1704, 0.5], ["Se", "4g", 0, 0.334, 0]], "relaxed_in": "r²SCAN+rVV10", "before_relaxation": {"source": "a calculated one from the Alexandria database", "space_group": "C2/m", "cell": {"a": 7.277, "b": 12.593, "c": 7.483, "beta": 108.85}, "sites": [["Y", "4i", 0.2473, 0, 0.7814], ["Y", "8j", 0.2323, 0.1605, 0.2164], ["Si", "2a", 0, 0, 0], ["Te", "2d", 0, 0.5, 0.5], ["Te", "4h", 0, 0.1704, 0.5], ["Se", "4g", 0, 0.3341, 0]]}}, "notes_on_the_results": {"notes": ["Through its 3 Te and 2 Se, each Y shares edges with 8 Y, and corners with 9 Y (Y–Se/Te–Y 81 to 180°). That count leaves out Si.", "The relaxed crystal is itself among the listed phases, one from Alexandria.", "No lower state came from starting with parallel spins."], "on_the_method": {"known_error": "On compounds with a large volume per atom in our tests, it missed measured formation enthalpies by 0.06 eV per atom and volumes by 1.7% on average. Its competing phases and elements may have used any of our builds. Put on one zero, their energies agreed within 0.13 meV per atom in nine of ten, but about one magnetic run in fifty ended in another state."}}, "run_times": {"relaxation_and_ground_state": ["The learned potential PET-MAD, first guess at the structure, which DFT may not use (12 atoms): 11 s on 4 vCPUs (AMD EPYC).", "r²SCAN+rVV10 single point, 2 runs (12 atoms): 12 s (96 k-points, light settings) and 17 s (30 k-points, spin-polarised) on 4 vCPUs (AMD EPYC).", "r²SCAN+rVV10 single point, 3 runs (12 atoms): from 10 s (96 k-points, spin-polarised, light settings) to 15 s (288 k-points) on 16 vCPUs (AMD EPYC), summing to 36 s.", "r²SCAN+rVV10 relaxation (12 atoms, 5×5×5 k-mesh, 5 steps): 18 s on 16 vCPUs (AMD EPYC).", "r²SCAN+rVV10 single point with band energies (12 atoms, 160 k-points, bands at 241 k-points): 18 s on 16 vCPUs (AMD EPYC).", "r²SCAN+rVV10 single point with density of states (12 atoms, 63 k-points, 504-point k-mesh for the density of states): 18 s on 16 vCPUs (AMD EPYC).", "r²SCAN+rVV10+SOC single point with density of states (12 atoms, 63 k-points, 504-point k-mesh for the density of states): 48 s on 16 vCPUs (AMD EPYC).", "Together these used 39 vCPU-minutes."]}}